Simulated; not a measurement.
{"formula": "Ni3Te4", "space_group": "R-3m", "property": "band gap", "method": {"name": "HSE06, without phonons or spin–orbit coupling, but for the values that name the coupling", "program": "dft", "known_error": "In our tests HSE06 closed several narrow gaps, of up to 0.3 eV, and an optical one of 0.75 eV. A zero can also be false where the real crystal has a lower symmetry."}, "notes": ["The calculation keeps the crystal's symmetry, so it could miss a gap that needs orbitals or charges to order, or atoms to pair."], "values": {"band_gap_eV": 0.0, "band_gap_with_spin_orbit_eV": 0.0}, "structure": {"cell": {"a": 3.826, "c": 34.629}, "sites": [["Ni", "3a", 0, 0, 0], ["Ni", "6c", 0, 0, 0.1511], ["Te", "6c", 0, 0, 0.2958], ["Te", "6c", 0, 0, 0.4513]], "relaxed_in": "r²SCAN+rVV10", "starting_structure": "a guess, made by putting other elements into another crystal's structure, and relaxing or resizing it with learned potentials"}, "ground_state": {"method": "r²SCAN+rVV10", "program": "dft", "energy_above_hull_meV_per_atom": 43, "band_gap_eV": 0.0, "band_gap_with_spin_orbit_eV": 0.0, "magnetic_order": "none"}, "notes_on_the_results": {"notes": ["When HSE06 is made self-consistent with spin–orbit coupling, there is still no gap.", "The remaining notes are on the crystal's structure and ground state.", "The crystal lies 43 meV per atom above another structure of this formula, one built by analogy with a form of Ni₃Se₄, in space group Fd-3m."]}, "run_times": {"this_property": ["HSE06 single point with band energies (7 atoms, 98 k-points, bands at 4 k-points): 49 s on 16 vCPUs (Intel Xeon).", "HSE06 single point (7 atoms, 98 k-points): 22 s on 16 vCPUs (Intel Xeon).", "r²SCAN+SOC single point with band energies (7 atoms, 196 k-points, with a search for the band edges over many further k-points): 15 s on 16 vCPUs (Intel Xeon).", "HSE06+SOC single point with band energies (7 atoms, 98 k-points, bands at 2 k-points): 4.1 min on 16 vCPUs (Intel Xeon).", "r²SCAN single point, 2 runs (7 atoms): 6 s (100 k-points) and 21 s (784 k-points) on 4 vCPUs (Intel Xeon).", "r²SCAN single point with band energies (7 atoms, 432 k-points, bands at 160 k-points): 20 s on 4 vCPUs (Intel Xeon).", "Together these used 91 vCPU-minutes."]}}